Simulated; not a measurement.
{"material": "amorphous Al₀.₆Si₀.₄O₀.₃₈N₀.₈₈ on GaSb", "family": "amorphous insulators on silicon, germanium and other cubic channels", "design": {"channel": "GaSb", "host": "Al", "guest": "Si", "share": 0.4, "nitrogen": 0.7}, "what": "one cell of amorphous Al₀.₆Si₀.₄O₀.₃₈N₀.₈₈", "formula": "Al35N51O22Si23", "method": "Quenched from the melt with the learned potential PET-MAD, which also gave the vibrations, and relaxed with its cell in r²SCAN (our DFT code). The gap with vibrations is from one snapshot, so its difference from the gap at rest is noisy. A gap is at Γ. It passes over one filled level for every 20 anions, and up to as many empty ones that are spread over fewer than ten atoms. The optical permittivity is from r²SCAN in VASP.", "check_against_measurements": {"summary": "This method failed its check, against internal photoemission from one group on 12 channels and photoemission from seven groups on silicon. Between channels, a change in the insulator's conduction edge over the channel's valence edge was 0.68 eV off (root mean square), where 0.5 was allowed and predicting no change gives 0.70. A change of insulator was 0.69 eV off for electrons, against 0.64, and 0.87 for holes, against 0.92. Without silica, both were about twice as far off as predicting no change. Against internal photoemission, the conduction edges of insulators other than silica lay 0.5 eV too low on silicon, on average, and 0.5 eV too high on germanium. Barriers for holes were 0.7 eV too high on average, and Al₂O₃'s and HfO₂'s on silicon 0.9 to 2.3 eV too high. Nine of the alloy channels weren't compared, SiGe among them. The channel's gap, which the barrier for electrons subtracts, is unchecked, as are the density, the permittivity and the bonds.", "properties": {}}, "caveats": ["By our own rule, a cell is partly crystallised if its cations' strongest Bragg peak is over half a perfect crystal's. Glassy ones have 0.15 to 0.4 of it, and some lie between.", "The hybrid's gaps of these glasses can miss those of real films by about 2 eV either way. Silica's is 9.9 eV against a measured 8.9 (Afanas'ev and Stesmans, 2000)."], "quench_ps": 13.8, "partly_crystallised": false, "density_g_cm3": 2.913, "optical_permittivity_zz": 3.591, "gap_ev": {"r2scan": 3.45, "hse06": 4.315, "dielectric_dependent_pbe0": 5.301, "dielectric_dependent_pbe0_with_vibrations": 5.002}, "cations": {"Al": {"anions_around": 4.171, "median_bond_angstrom": 1.889}, "Si": {"anions_around": 4.0, "median_bond_angstrom": 1.724}}, "largest_force_left_ev_angstrom": 0.041, "structure_from_learned_potential": {"lattice_angstrom": [[11.502, 0.0, 0.0], [0.0, 11.502, 0.0], [0.0, 0.0, 11.502]], "sites_fractional": [["Si", 0.8553, 0.2422, 0.6601], ["O", 0.2338, 0.1346, 0.9878], ["Al", 0.0308, 0.1577, 0.8275], ["Si", 0.9209, 0.787, 0.9591], ["N", 0.7282, 0.9967, 0.2301], ["N", 0.4675, 0.5224, 0.0033], ["Al", 0.1095, 0.316, 0.6269], ["N", 0.0727, 0.4358, 0.7341], ["N", 0.0012, 0.6864, 0.6383], ["O", 0.8194, 0.5326, 0.589], ["Si", 0.3377, 0.2384, 0.5085], ["Si", 0.9705, 0.6241, 0.3232], ["Al", 0.2956, 0.7872, 0.5555], ["N", 0.3926, 0.8734, 0.0052], ["O", 0.4772, 0.2167, 0.1669], ["O", 0.9011, 0.9132, 0.5525], ["Al", 0.5317, 0.9154, 0.0824], ["Al", 0.045, 0.823, 0.5673], ["N", 0.4378, 0.5307, 0.4807], ["N", 0.564, 0.732, 0.6219], ["Si", 0.979, 0.1929, 0.4315], ["Si", 0.1905, 0.7419, 0.3442], ["Al", 0.2285, 0.4227, 0.7945], ["N", 0.5967, 0.4064, 0.3581], ["Si", 0.2139, 0.131, 0.1355], ["Al", 0.1763, 0.6852, 0.9486], ["Al", 0.1104, 0.5986, 0.7046], ["N", 0.3628, 0.8806, 0.6666], ["O", 0.622, 0.1556, 0.789], ["N", 0.4993, 0.6333, 0.2488], ["Al", 0.8315, 0.8833, 0.2091], ["Al", 0.4423, 0.7829, 0.3014], ["N", 0.2355, 0.2775, 0.1533], ["N", 0.2576, 0.6382, 0.6196], ["Al", 0.6439, 0.657, 0.1655], ["N", 0.8325, 0.3446, 0.776], ["N", 0.0851, 0.9406, 0.6777], ["N", 0.3959, 0.0536, 0.8071], ["N", 0.5856, 0.059, 0.0266], ["Al", 0.1498, 0.0671, 0.6013], ["N", 0.3894, 0.477, 0.7314], ["O", 0.9201, 0.5614, 0.2073], ["O", 0.5317, 0.0258, 0.6102], ["N", 0.4309, 0.7768, 0.4574], ["N", 0.9014, 0.1208, 0.7329], ["Si", 0.6794, 0.7487, 0.9312], ["Al", 0.4772, 0.4257, 0.6053], ["Si", 0.9286, 0.6113, 0.5367], ["O", 0.3046, 0.0513, 0.2031], ["O", 0.9104, 0.4891, 0.9376], ["Si", 0.2885, 0.824, 0.1016], ["Al", 0.7026, 0.5047, 0.7417], ["Al", 0.7075, 0.4852, 0.4786], ["N", 0.6089, 0.8672, 0.8411], ["Al", 0.4443, 0.4243, 0.8739], ["Al", 0.3839, 0.5575, 0.1389], ["Si", 0.4835, 0.5025, 0.3337], ["N", 0.1681, 0.8197, 0.4655], ["N", 0.6062, 0.4161, 0.8401], ["Si", 0.3896, 0.0233, 0.6565], ["N", 0.1976, 0.8184, 0.8579], ["Si", 0.6223, 0.9649, 0.3289], ["N", 0.1558, 0.8773, 0.095], ["N", 0.1556, 0.1842, 0.7249], ["N", 0.0424, 0.2892, 0.9238], ["Al", 0.5361, 0.8751, 0.5497], ["Al", 0.3399, 0.8893, 0.8395], ["N", 0.8037, 0.7115, 0.9953], ["N", 0.879, 0.6916, 0.4224], ["N", 0.6601, 0.6463, 0.8221], ["Al", 0.6179, 0.4557, 0.0017], ["Al", 0.4368, 0.086, 0.2707], ["N", 0.484, 0.2688, 0.5625], ["Al", 0.2673, 0.5248, 0.4902], ["Al", 0.9169, 0.9663, 0.7022], ["N", 0.2979, 0.6754, 0.0626], ["O", 0.0648, 0.0228, 0.9024], ["O", 0.2499, 0.6165, 0.369], ["N", 0.7174, 0.2376, 0.1991], ["N", 0.9606, 0.2895, 0.5535], ["Si", 0.9294, 0.9935, 0.4324], ["Si", 0.5146, 0.6608, 0.5047], ["N", 0.9351, 0.8794, 0.0875], ["Si", 0.7428, 0.1288, 0.295], ["N", 0.3808, 0.4417, 0.2461], ["Al", 0.7216, 0.3956, 0.2453], ["Al", 0.7376, 0.7519, 0.3999], ["N", 0.3085, 0.3256, 0.891], ["Si", 0.57, 0.7448, 0.7615], ["Si", 0.3564, 0.3006, 0.2298], ["Si", 0.0511, 0.7813, 0.1305], ["O", 0.8101, 0.422, 0.375], ["Al", 0.1862, 0.2935, 0.9996], ["N", 0.6547, 0.88, 0.442], ["N", 0.8518, 0.1203, 0.3962], ["Al", 0.9561, 0.3992, 0.419], ["Al", 0.4431, 0.696, 0.9811], ["O", 0.6359, 0.2884, 0.0018], ["Al", 0.0513, 0.9896, 0.055], ["Si", 0.0843, 0.8976, 0.8185], ["Al", 0.5965, 0.1687, 0.633], ["O", 0.9262, 0.9045, 0.3272], ["N", 0.053, 0.0728, 0.4709], ["N", 0.3811, 0.2256, 0.36], ["O", 0.0172, 0.2883, 0.3374], ["Al", 0.2856, 0.1684, 0.8412], ["O", 0.0774, 0.1032, 0.1464], ["O", 0.6243, 0.4675, 0.6112], ["Al", 0.6897, 0.2834, 0.8504], ["N", 0.2453, 0.3576, 0.5388], ["O", 0.7294, 0.2284, 0.5941], ["N", 0.5008, 0.9261, 0.2471], ["O", 0.7391, 0.7559, 0.2423], ["N", 0.0282, 0.6897, 0.0125], ["Si", 0.6095, 0.1876, 0.0998], ["N", 0.3064, 0.1016, 0.5625], ["N", 0.939, 0.8557, 0.8306], ["N", 0.2152, 0.5804, 0.8369], ["Al", 0.5583, 0.033, 0.8694], ["O", 0.6428, 0.6297, 0.4379], ["N", 0.0705, 0.7186, 0.2611], ["Al", 0.8698, 0.5716, 0.0605], ["O", 0.2966, 0.8031, 0.2517], ["Si", 0.3309, 0.6116, 0.7467], ["N", 0.0249, 0.5363, 0.4397], ["N", 0.5965, 0.1132, 0.3645], ["Al", 0.5406, 0.2591, 0.4045], ["Si", 0.9633, 0.3926, 0.8508], ["N", 0.5832, 0.7524, 0.0477], ["N", 0.7112, 0.5094, 0.1213], ["O", 0.4245, 0.7071, 0.8176]]}, "structure_after_r2scan": {"lattice_angstrom": [[11.553, 0.04, 0.132], [0.04, 11.504, -0.039], [0.132, -0.039, 11.398]], "sites_fractional": [["Si", 0.8566, 0.2415, 0.6612], ["O", 0.2305, 0.1363, 0.9881], ["Al", 0.0297, 0.1587, 0.8303], ["Si", 0.9222, 0.7882, 0.961], ["N", 0.7287, 0.9959, 0.2301], ["N", 0.4684, 0.5241, 0.0023], ["Al", 0.1093, 0.3157, 0.6269], ["N", 0.0734, 0.436, 0.7355], ["N", 0.0004, 0.6854, 0.6395], ["O", 0.8163, 0.5329, 0.5932], ["Si", 0.338, 0.2389, 0.5098], ["Si", 0.9691, 0.6232, 0.3235], ["Al", 0.2946, 0.7876, 0.5554], ["N", 0.3928, 0.8733, 0.0058], ["O", 0.4799, 0.2159, 0.1666], ["O", 0.9029, 0.9136, 0.556], ["Al", 0.5311, 0.9155, 0.0814], ["Al", 0.0451, 0.822, 0.5698], ["N", 0.4378, 0.5292, 0.48], ["N", 0.5621, 0.7284, 0.6204], ["Si", 0.9799, 0.1913, 0.4292], ["Si", 0.1898, 0.74, 0.3446], ["Al", 0.2281, 0.4241, 0.7956], ["N", 0.597, 0.4055, 0.3543], ["Si", 0.2143, 0.1328, 0.1373], ["Al", 0.1775, 0.6877, 0.949], ["Al", 0.1094, 0.5989, 0.7057], ["N", 0.3665, 0.8818, 0.6644], ["O", 0.6208, 0.1549, 0.7869], ["N", 0.498, 0.6333, 0.2476], ["Al", 0.831, 0.8815, 0.2113], ["Al", 0.442, 0.7836, 0.3009], ["N", 0.2369, 0.2789, 0.1546], ["N", 0.2578, 0.6392, 0.6196], ["Al", 0.644, 0.6576, 0.1649], ["N", 0.8333, 0.3457, 0.7761], ["N", 0.0863, 0.9412, 0.6783], ["N", 0.3948, 0.0553, 0.8078], ["N", 0.5876, 0.0572, 0.0247], ["Al", 0.1499, 0.0668, 0.5995], ["N", 0.3884, 0.4769, 0.7315], ["O", 0.9186, 0.5633, 0.2063], ["O", 0.531, 0.0274, 0.6085], ["N", 0.4302, 0.7748, 0.4573], ["N", 0.9019, 0.1218, 0.7368], ["Si", 0.6802, 0.7482, 0.9297], ["Al", 0.4783, 0.4256, 0.6054], ["Si", 0.9264, 0.6113, 0.539], ["O", 0.3063, 0.0535, 0.2017], ["O", 0.911, 0.4932, 0.9357], ["Si", 0.2876, 0.8249, 0.1032], ["Al", 0.7062, 0.5023, 0.7365], ["Al", 0.7075, 0.4852, 0.4764], ["N", 0.6086, 0.8653, 0.8387], ["Al", 0.4436, 0.4247, 0.874], ["Al", 0.3829, 0.5585, 0.1391], ["Si", 0.4848, 0.5019, 0.3312], ["N", 0.1682, 0.82, 0.4666], ["N", 0.6055, 0.4152, 0.8368], ["Si", 0.3897, 0.0254, 0.6563], ["N", 0.1996, 0.8213, 0.8583], ["Si", 0.6214, 0.9658, 0.3304], ["N", 0.1556, 0.8786, 0.0993], ["N", 0.1541, 0.1842, 0.7243], ["N", 0.0393, 0.2905, 0.9269], ["Al", 0.5301, 0.8729, 0.5528], ["Al", 0.3415, 0.8909, 0.8403], ["N", 0.8038, 0.7143, 0.9943], ["N", 0.8754, 0.6903, 0.4251], ["N", 0.664, 0.645, 0.8199], ["Al", 0.618, 0.4563, 0.999], ["Al", 0.4361, 0.0864, 0.2703], ["N", 0.4828, 0.2687, 0.5626], ["Al", 0.2689, 0.5239, 0.4901], ["Al", 0.9192, 0.9673, 0.7061], ["N", 0.2971, 0.6761, 0.0626], ["O", 0.0638, 0.0241, 0.9058], ["O", 0.2486, 0.6143, 0.3685], ["N", 0.7207, 0.2349, 0.1961], ["N", 0.9615, 0.2887, 0.5532], ["Si", 0.9298, 0.9927, 0.4337], ["Si", 0.5134, 0.6591, 0.5026], ["N", 0.9364, 0.8802, 0.0894], ["Si", 0.7442, 0.1278, 0.2951], ["N", 0.3834, 0.4412, 0.2446], ["Al", 0.7234, 0.3935, 0.2416], ["Al", 0.7356, 0.7517, 0.4014], ["N", 0.3054, 0.3269, 0.892], ["Si", 0.5723, 0.7412, 0.7602], ["Si", 0.3576, 0.3006, 0.2289], ["Si", 0.0512, 0.782, 0.1322], ["O", 0.81, 0.4186, 0.3736], ["Al", 0.1821, 0.2944, 0.0026], ["N", 0.6509, 0.8799, 0.4435], ["N", 0.854, 0.1192, 0.3944], ["Al", 0.9551, 0.3976, 0.4181], ["Al", 0.4436, 0.6972, 0.9809], ["O", 0.6381, 0.2883, 0.0007], ["Al", 0.0517, 0.9914, 0.0603], ["Si", 0.0859, 0.8996, 0.8204], ["Al", 0.5975, 0.1688, 0.6298], ["O", 0.9239, 0.9015, 0.3291], ["N", 0.0527, 0.0717, 0.4704], ["N", 0.3818, 0.2262, 0.3598], ["O", 0.018, 0.2868, 0.3347], ["Al", 0.2826, 0.1703, 0.8403], ["O", 0.0788, 0.1043, 0.1531], ["O", 0.6237, 0.4652, 0.6083], ["Al", 0.6893, 0.2826, 0.8474], ["N", 0.2447, 0.3581, 0.5383], ["O", 0.7322, 0.2269, 0.5963], ["N", 0.5004, 0.9282, 0.2492], ["O", 0.7389, 0.7547, 0.2424], ["N", 0.0291, 0.6913, 0.0127], ["Si", 0.6129, 0.186, 0.0978], ["N", 0.3068, 0.101, 0.5612], ["N", 0.9415, 0.8571, 0.8322], ["N", 0.2134, 0.5813, 0.8368], ["Al", 0.5588, 0.0324, 0.867], ["O", 0.6423, 0.6272, 0.4343], ["N", 0.0712, 0.7163, 0.2621], ["Al", 0.8676, 0.5739, 0.06], ["O", 0.297, 0.8033, 0.2531], ["Si", 0.3304, 0.612, 0.7463], ["N", 0.0214, 0.5348, 0.4388], ["N", 0.5983, 0.1148, 0.3657], ["Al", 0.5397, 0.26, 0.4019], ["Si", 0.9633, 0.3936, 0.8507], ["N", 0.5827, 0.7528, 0.048], ["N", 0.7109, 0.5099, 0.1192], ["O", 0.425, 0.7055, 0.8167]]}, "run_times": ["r²SCAN and HSE06 on the channel's crystal in our DFT code (8 atoms): 64 s on 16 vCPUs (AMD EPYC).", "melt, quench and vibrations of the glass with PET-MAD, 6 runs (131 atoms): 1,250 to 4,583 s each on 4 vCPUs (AMD EPYC, Intel Xeon).", "r²SCAN relaxation of the glass in our DFT code, 6 runs (131 atoms): 103 to 404 s each on 16 vCPUs (AMD EPYC, Intel Xeon).", "levels of the glass in our DFT code, once with HSE06 and twice with dielectric-dependent PBE0, 6 runs (131 atoms): 139 to 274 s each on 16 vCPUs (AMD EPYC).", "melt and quench of the insulator on the channel with PET-MAD, 10 runs (300 atoms): 1,327 to 4,661 s each on 16 vCPUs (AMD EPYC).", "r²SCAN relaxation of the stack in our DFT code, 10 runs (300 atoms): 220 to 861 s each on 16 vCPUs (AMD EPYC, Intel Xeon)."]}